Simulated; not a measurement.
{"formula": "Mn2Fe2NiIrGa2", "space_group": "P-4m2", "property": "electric field gradients and quadrupole couplings", "method": {"name": "r²SCAN", "program": "our DFT code", "known_error": "These runs use our DFT code's usual PAW data, as the ground state did."}, "notes": ["The gradients are for atoms at rest. Vzz is the tensor's principal value of largest size. A coupling is the size of eQVzz/h, for the isotope's tabulated quadrupole moment Q (Stone, IAEA, INDC(NDS)-0833, 2021). A site's number counts its element's sites in the structure's order.", "Spin–orbit coupling is left out, which can move the gradients at and beside Ir. In our tests it moved some heavy elements' by next to nothing, and Bi's in Bi₂Se₃ by over half.", "The remaining notes are on the crystal's structure and ground state.", "r²SCAN puts the magnetic metals Cr, Fe and Co too low in energy beside many of their compounds, so one that has been made can seem unstable, most of all where that element is among its competing phases.", "r²SCAN can give a metal moments that are too large, or that the real one lacks, and can choose the wrong order."], "caution": "Some of these results are doubtful; see the notes after them.", "structure": {"cell": {"a": 4.05, "c": 6.165}, "sites": [["Mn", "2g", 0, 0.5, 0.2344], ["Fe", "1a", 0, 0, 0], ["Fe", "1c", 0.5, 0.5, 0.5], ["Ni", "1b", 0.5, 0.5, 0], ["Ir", "1d", 0, 0, 0.5], ["Ga", "2g", 0, 0.5, 0.7698]], "relaxed_in": "r²SCAN", "starting_structure": "a calculated one from the Open Quantum Materials Database"}, "values": {"sites": {"Mn": {"Vzz_1e21_V_per_m2": 2.97, "asymmetry": 0.92, "isotope": "55Mn", "quadrupole_coupling_size_MHz": 23.7, "highest_NQR_line_MHz": 6.34}, "Fe1": {"Vzz_1e21_V_per_m2": 1.51, "asymmetry": 0.17}, "Fe2": {"Vzz_1e21_V_per_m2": 8.35, "asymmetry": 0.83}, "Ni": {"Vzz_1e21_V_per_m2": -1.81, "asymmetry": 0.53, "isotope": "61Ni", "quadrupole_coupling_size_MHz": 7.1, "highest_NQR_line_MHz": 3.71}, "Ir": {"Vzz_1e21_V_per_m2": -4.72, "asymmetry": 0.12, "Vzz_axis": "at right angles to c", "isotope": "191Ir", "quadrupole_coupling_size_MHz": 93.1, "highest_NQR_line_MHz": 46.7}, "Ga": {"Vzz_1e21_V_per_m2": -2.63, "asymmetry": 0.9, "isotope": "69Ga", "quadrupole_coupling_size_MHz": 10.9, "highest_NQR_line_MHz": 6.12}}}, "ground_state": {"method": "r²SCAN", "program": "our DFT code", "energy_above_hull_meV_per_atom": 92, "magnetic_order": "antiferromagnetic"}, "notes_on_the_results": {"notes": ["By Löwdin's projections in our DFT code, Ir's d orbitals hold 8.14 electrons, and dxy + dx²−y² − (dxz + dyz)/2 − dz² is −0.03, with z along the axis of Vzz. These counts move charge from anions to cations, so they compare only between sites with like neighbours, and to about 0.03 electron. A positive imbalance makes Vzz more positive, but uneven p orbitals, which aren't counted, often outweigh it.", "The gradient at Ir is less sure than the known error says.", "The gradient at Ni is less sure than the known error says. In our repeats of gradients over 0.3 × 10²¹ V/m² that passed our other checks, our DFT code's and VASP's sizes differed by over a quarter at 17 of 48 sites of Ni, against 4% of the sites of most other elements.", "At Mn, Fe1, Fe2, Ni and Ga, a coarser mesh of k-points may change the gradient by up to a quarter, or by 0.04 × 10²¹ V/m² where it is small.", "The gradients are those of the magnetic state, whose order, uneven filling of the orbitals or slight distortion can give a site a gradient or an asymmetry that the structure's symmetry forbids. Where it makes a site's atoms differ, the largest is given. Vzz runs from +2.22 to +2.97 at Mn and from −2.63 to +1.62 at Ga. An NQR line leaves out the hyperfine field of that order, which would split it.", "Where the asymmetry is near 1, Vzz's sign and axis say little.", "The remaining notes are on the crystal's structure and ground state.", "In its magnetic order, a distortion strains the crystal by up to 0.4% and shifts atoms by up to 0.03 Å, which is averaged out in the structure that is given."]}, "run_times": {"this_property": ["Our DFT code, r²SCAN single point with electric field gradients (16 atoms, 968 k-points, spin-polarised): 3.3 min on 16 vCPUs (Intel Xeon).", "Our DFT code, r²SCAN single point with electric field gradients on a coarser k-mesh as a check (16 atoms, 432 k-points, spin-polarised): 3.1 min on 16 vCPUs (Intel Xeon).", "Our DFT code, r²SCAN single point (16 atoms, 432 k-points, spin-polarised): 2.1 min on 16 vCPUs (Intel Xeon).", "Together these used 2.3 vCPU-hours."]}}